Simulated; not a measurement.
{"material": "amorphous SiO₂/largely crystalline HfO₂ with an oxide layer of 75% Sr and 25% Lu", "family": "dipole layers between amorphous silica and largely crystalline hafnia", "design": {"dopant": "Sr", "codopant": "Lu", "share": 25}, "added_cations_1e14_per_cm2": {"Lu": 1.81, "Sr": 5.44}, "method": "Learned potentials made this structure. NEP89 quenched the two films, and PET-MAD relaxed them, and then, with every mass set to 25 u, melted the middle of the stack at 5000 K, held it at 3200 K for 4.5 ps, cooled it to 1400 K in 9 ps and then to 100 K, and relaxed it. r²SCAN at 500 eV (PAW, Γ point, dipole correction) then relaxed it for up to 12 steps, towards 0.12 eV/Å. Atoms tagged 0 stayed where the potentials put them, and those tagged 2 moved as one body. The undoped stacks' and crystalline oxides' values were calculated beforehand in the DFT code, with the same PAW files. A threshold shift is the vacuum step of a blank, which is the same stack with a layer of HfO₂, less this stack's.", "check_against_measurements": "This method missed its check: for six elements, differences between mean shifts were 0.32 V off, where 0.25 was allowed and predicting no change gives 0.44. That supports a large change's direction, and not its size. The other quantities are unchecked. No measured shift was compared for Lu. Measured with Sr alone, in other stacks: the most negative of five caps of unknown dose (Kirsch et al., Applied Physics Letters, 2008), whose shifts were 0.25 to 0.6 V in size (Sivasubramani et al., VLSI Symposium 2007).", "limits": "There is no silicon channel, gate metal or fixed charge, and the layer was put at the interface by hand. The potentials have no explicit long-range electrostatics. PET-MAD's energies favour large dipoles more than r²SCAN's do, so it probably exaggerates differences between layers. The slab's free faces can set its gap. The melt's height is fixed by an assumed volume for each oxide, which the added thickness mostly repeats.", "note": "This is one small glass. Its step scatters from glass to glass by 0.6 to 1.2 V, depending on the layer, so only the mean of many is a prediction. A state's shares are as the DFT code divides it among the atoms, and another division would give other shares.", "zero_of_the_shifts": "The blank only adds HfO₂ to HfO₂, which should shift nothing, yet its vacuum step lies 0.26 ± 0.05 V from that of the stack with no layer, for an unknown cause. So the zero of these shifts is unsure by about that much, and those from the blank were mostly more negative than the measured ones.", "threshold_shift_of_all_cells_V": {"mean": -1.041, "standard_error": 0.085, "cells": 128, "mean_from_the_stack_with_no_layer": -0.776}, "r2SCAN": {"vacuum_step_hafnia_less_silica_eV": -0.632, "slab_gap_eV": 4.063, "highest_filled_state_shares": {"O": 0.94, "Si": 0.0, "Hf": 0.03, "Lu": 0.01, "Sr": 0.01}, "lowest_empty_state_shares": {"O": 0.64, "Si": 0.12, "Hf": 0.09, "Lu": 0.01, "Sr": 0.13}, "threshold_shift_V": -1.063, "largest_force_left_eV_per_angstrom": 0.081, "dopants": {"Lu": {"effective_coordination_number": 5.62, "oxygen_bond_angstrom": 2.23, "share_of_its_oxygens_on_Si": 0.5, "share_of_its_oxygens_on_Hf": 0.67}, "Sr": {"effective_coordination_number": 4.9, "oxygen_bond_angstrom": 2.524, "share_of_its_oxygens_on_Si": 0.69, "share_of_its_oxygens_on_Hf": 0.45}}, "Si_O_Si_bridges": 41, "oxygens_on_one_Si": 15, "O_O_bonds": 0}, "structure_from_the_learned_potentials": {"cell_angstrom": [10.5, 10.5, 29.0], "elements": "O O O O O Si Si O O O O O O O Si O O Si O O O Si Si Si Si O O Si O O O Si O Si O O O O O O O Si O O O Si O Si O O Si Si O O Si O Si O O Si Si O O O Si O Si O O Si O Si O O O O Hf Hf O Hf Hf O O O O O O O O Hf O O Hf Hf O Hf O Hf Hf O O O Hf O Hf Hf O Hf O Hf O O O O Hf O Hf Hf O Hf O Hf O Hf O O O O O O O O O O O O O O O Hf Hf Hf O O O Lu O Sr Sr O Sr Sr Sr O Lu O O O O Sr O", "tags": "00010000110000011110000101110100111110010010011010111110110100111001111021121221221111122221212221111121122211212212122211121112221211222121211211111111111111111", "positions_angstrom": [[8.595, 2.858, 5.143], [7.49, 2.323, 7.453], [4.572, 2.184, 7.737], [0.651, 4.93, 12.017], [8.938, 7.068, 8.394], [7.246, 3.088, 6.044], [4.482, 1.883, 6.148], [7.182, 4.684, 6.326], [7.712, 2.843, 11.788], [4.689, 0.258, 9.491], [0.291, 10.341, 7.807], [3.583, 8.041, 5.691], [9.866, 8.601, 6.101], [5.073, 6.066, 6.255], [10.054, 2.414, 5.745], [8.466, 9.269, 12.27], [9.013, 6.803, 10.908], [4.796, 1.892, 9.323], [3.702, 2.425, 10.421], [5.875, 2.416, 5.464], [7.478, 7.368, 6.293], [3.532, 6.531, 6.295], [8.811, 2.454, 8.375], [1.39, 5.941, 13.145], [6.568, 6.095, 6.83], [8.596, 3.645, 9.431], [2.086, 0.612, 9.616], [7.668, 6.01, 17.668], [2.935, 6.519, 7.816], [2.895, 4.89, 10.218], [10.207, 0.818, 5.407], [3.209, 9.513, 6.278], [2.434, 4.974, 13.89], [8.682, 8.402, 10.946], [2.598, 7.211, 15.429], [2.646, 9.833, 15.901], [9.056, 1.159, 9.355], [2.65, 5.409, 5.481], [6.499, 6.269, 8.45], [6.105, 2.73, 9.784], [4.184, 0.282, 5.903], [2.167, 3.931, 6.022], [0.792, 5.459, 9.341], [8.343, 9.506, 7.92], [10.048, 2.59, 7.355], [7.714, 6.637, 9.573], [9.613, 4.114, 18.25], [9.527, 10.202, 8.817], [7.077, 5.229, 10.656], [0.786, 3.398, 5.319], [2.226, 1.795, 10.737], [3.236, 8.608, 14.972], [9.811, 9.353, 10.162], [2.962, 8.931, 10.581], [1.251, 4.537, 10.597], [2.064, 4.099, 7.657], [3.238, 9.97, 9.369], [2.293, 6.951, 12.202], [1.741, 9.798, 5.683], [7.289, 3.633, 10.413], [8.673, 8.107, 7.125], [3.147, 9.31, 7.881], [8.465, 1.6, 13.889], [2.833, 9.163, 13.412], [3.235, 8.284, 12.057], [3.262, 2.797, 5.618], [2.335, 5.307, 8.727], [4.781, 7.934, 12.154], [6.373, 3.406, 13.912], [7.08, 2.113, 13.238], [7.241, 8.148, 10.164], [0.245, 10.005, 6.217], [3.946, 2.752, 23.79], [7.198, 5.028, 18.884], [4.39, 4.682, 17.6], [1.504, 2.751, 23.851], [6.01, 1.159, 18.777], [2.654, 4.501, 23.425], [9.154, 8.001, 21.837], [2.356, 9.825, 17.948], [0.065, 6.25, 22.327], [9.194, 9.756, 23.787], [5.448, 9.966, 20.245], [3.897, 8.389, 18.32], [3.792, 3.207, 15.437], [6.495, 9.969, 17.87], [9.481, 10.44, 17.762], [9.194, 2.755, 23.789], [6.752, 2.753, 23.844], [2.653, 1.001, 23.424], [6.434, 1.003, 22.026], [7.769, 8.084, 19.667], [7.9, 4.502, 23.418], [4.178, 4.633, 19.532], [1.504, 9.749, 23.85], [0.067, 2.752, 22.321], [9.156, 1.009, 21.833], [0.951, 4.571, 19.007], [9.874, 0.884, 19.348], [4.896, 5.711, 15.152], [2.477, 5.858, 19.639], [2.611, 9.79, 20.096], [2.653, 8.0, 23.427], [0.13, 6.499, 13.932], [3.099, 5.022, 15.871], [5.315, 6.253, 22.317], [6.429, 4.503, 22.027], [7.9, 8.002, 23.419], [4.857, 8.608, 14.934], [3.013, 1.372, 19.947], [3.906, 1.003, 21.839], [6.798, 6.763, 13.476], [6.753, 6.253, 23.842], [3.946, 9.755, 23.796], [9.672, 7.891, 19.53], [3.905, 8.007, 21.84], [3.002, 7.769, 19.958], [7.903, 1.003, 23.416], [1.182, 1.002, 22.035], [0.069, 9.75, 22.32], [10.399, 6.101, 20.172], [8.525, 3.803, 19.791], [6.388, 2.07, 17.076], [5.316, 2.752, 22.318], [7.432, 8.791, 14.989], [1.951, 1.315, 12.228], [10.418, 2.862, 20.223], [1.18, 4.503, 22.039], [1.506, 6.25, 23.857], [3.949, 6.253, 23.793], [10.273, 9.698, 20.283], [6.754, 9.754, 23.845], [1.152, 8.241, 18.432], [3.95, 0.832, 18.321], [9.151, 4.509, 21.834], [3.902, 4.507, 21.837], [9.194, 6.252, 23.798], [9.078, 6.808, 17.822], [1.182, 7.997, 22.038], [5.989, 8.452, 19.029], [5.315, 9.754, 22.321], [6.326, 7.167, 15.395], [6.457, 7.128, 17.479], [6.431, 8.004, 22.028], [2.509, 3.326, 19.52], [6.47, 9.041, 13.098], [1.065, 2.929, 10.414], [3.592, 1.251, 14.108], [9.859, 0.887, 12.059], [5.003, 2.688, 20.093], [0.3, 7.14, 16.24], [8.646, 5.418, 12.967], [4.855, 5.473, 12.685], [4.928, 6.535, 20.123], [5.838, 3.79, 16.027], [1.341, 0.976, 18.692], [7.517, 5.388, 16.145], [1.487, 5.056, 17.13], [6.046, 0.841, 13.1], [7.926, 0.334, 16.074], [7.914, 1.933, 19.458]]}, "structure_after_r2SCAN": {"cell_angstrom": [10.5, 10.5, 29.0], "elements": "O O O O O Si Si O O O O O O O Si O O Si O O O Si Si Si Si O O Si O O O Si O Si O O O O O O O Si O O O Si O Si O O Si Si O O Si O Si O O Si Si O O O Si O Si O O Si O Si O O O O Hf Hf O Hf Hf O O O O O O O O Hf O O Hf Hf O Hf O Hf Hf O O O Hf O Hf Hf O Hf O Hf O O O O Hf O Hf Hf O Hf O Hf O Hf O O O O O O O O O O O O O O O Hf Hf Hf O O O Lu O Sr Sr O Sr Sr Sr O Lu O O O O Sr O", "tags": "00010000110000011110000101110100111110010010011010111110110100111001111021121221221111122221212221111121122211212212122211121112221211222121211211111111111111111", "positions_angstrom": [[8.595, 2.858, 5.143], [7.49, 2.323, 7.453], [4.572, 2.184, 7.737], [0.78, 5.027, 12.073], [8.938, 7.068, 8.394], [7.246, 3.088, 6.044], [4.482, 1.883, 6.148], [7.182, 4.684, 6.326], [7.814, 2.931, 11.718], [4.715, 0.305, 9.489], [0.291, 10.341, 7.807], [3.583, 8.041, 5.691], [9.866, 8.601, 6.101], [5.073, 6.066, 6.255], [10.054, 2.414, 5.745], [8.514, 9.414, 12.196], [9.056, 6.851, 10.93], [4.831, 1.939, 9.321], [3.742, 2.497, 10.399], [5.875, 2.416, 5.464], [7.478, 7.368, 6.293], [3.532, 6.531, 6.295], [8.811, 2.454, 8.375], [1.536, 6.081, 13.15], [6.568, 6.095, 6.83], [8.617, 3.698, 9.368], [2.117, 0.711, 9.57], [7.952, 6.434, 17.619], [2.935, 6.519, 7.816], [2.927, 4.932, 10.211], [10.207, 0.818, 5.407], [3.209, 9.513, 6.278], [2.615, 5.165, 13.905], [8.71, 8.442, 10.944], [2.833, 7.49, 15.416], [2.852, 10.157, 15.828], [9.045, 1.162, 9.352], [2.65, 5.409, 5.481], [6.499, 6.269, 8.45], [6.144, 2.784, 9.768], [4.184, 0.282, 5.903], [2.167, 3.931, 6.022], [0.805, 5.481, 9.357], [8.343, 9.506, 7.92], [10.048, 2.59, 7.355], [7.728, 6.667, 9.574], [9.92, 4.645, 18.237], [9.527, 10.202, 8.817], [7.112, 5.298, 10.63], [0.786, 3.398, 5.319], [2.271, 1.87, 10.72], [3.41, 8.897, 14.925], [9.861, 9.341, 10.126], [2.957, 9.036, 10.565], [1.297, 4.602, 10.632], [2.064, 4.099, 7.657], [3.25, 10.041, 9.342], [2.411, 7.087, 12.186], [1.741, 9.798, 5.683], [7.334, 3.706, 10.374], [8.673, 8.107, 7.125], [3.147, 9.31, 7.881], [8.638, 1.799, 13.828], [2.907, 9.349, 13.375], [3.302, 8.449, 12.041], [3.262, 2.797, 5.618], [2.335, 5.307, 8.727], [4.866, 8.172, 12.109], [6.706, 3.735, 13.877], [7.251, 2.353, 13.22], [7.272, 8.18, 10.154], [0.245, 10.005, 6.217], [4.296, 3.239, 23.726], [7.474, 5.447, 18.829], [4.707, 5.067, 17.541], [1.854, 3.238, 23.787], [6.339, 1.586, 18.723], [3.003, 4.987, 23.361], [9.504, 8.487, 21.772], [2.624, 10.263, 17.902], [0.415, 6.737, 22.262], [9.544, 10.242, 23.723], [5.78, 10.441, 20.181], [4.184, 8.858, 18.275], [4.105, 3.511, 15.411], [6.788, 10.39, 17.808], [9.839, 10.879, 17.69], [9.544, 3.242, 23.725], [7.102, 3.24, 23.78], [3.002, 1.487, 23.36], [6.783, 1.49, 21.962], [8.091, 8.599, 19.601], [8.249, 4.989, 23.354], [4.527, 5.08, 19.478], [1.854, 10.236, 23.785], [0.417, 3.239, 22.256], [9.506, 1.496, 21.769], [1.282, 5.003, 19.034], [10.202, 1.352, 19.265], [5.132, 6.037, 15.092], [2.82, 6.307, 19.565], [2.903, 10.246, 20.034], [3.003, 8.486, 23.362], [0.298, 6.668, 13.952], [3.374, 5.32, 15.851], [5.665, 6.74, 22.252], [6.779, 4.99, 21.963], [8.25, 8.488, 23.354], [5.026, 8.923, 14.845], [3.35, 1.813, 19.887], [4.256, 1.49, 21.775], [6.98, 7.079, 13.435], [7.103, 6.74, 23.778], [4.296, 10.242, 23.732], [9.991, 8.374, 19.478], [4.254, 8.493, 21.775], [3.312, 8.22, 19.916], [8.252, 1.49, 23.352], [1.531, 1.488, 21.971], [0.418, 10.237, 22.256], [10.743, 6.599, 20.123], [8.827, 4.268, 19.753], [6.743, 2.455, 17.009], [5.665, 3.239, 22.253], [7.576, 9.153, 14.925], [2.033, 1.404, 12.219], [10.746, 3.342, 20.152], [1.529, 4.99, 21.975], [1.856, 6.737, 23.793], [4.299, 6.74, 23.729], [10.596, 10.182, 20.218], [7.104, 10.24, 23.78], [1.448, 8.677, 18.367], [4.275, 1.276, 18.261], [9.501, 4.995, 21.77], [4.252, 4.993, 21.772], [9.544, 6.739, 23.734], [9.332, 7.273, 17.784], [1.531, 8.484, 21.974], [6.296, 8.889, 18.986], [5.665, 10.24, 22.257], [6.538, 7.516, 15.363], [6.729, 7.539, 17.438], [6.781, 8.49, 21.963], [2.86, 3.774, 19.517], [6.542, 9.335, 13.061], [1.086, 2.995, 10.443], [3.719, 1.554, 14.118], [9.965, 0.97, 12.033], [5.373, 3.154, 20.027], [0.574, 7.391, 16.23], [8.758, 5.584, 13.1], [5.075, 5.764, 12.654], [5.26, 7.009, 20.057], [6.125, 4.14, 15.99], [1.672, 1.46, 18.636], [7.8, 5.795, 16.093], [1.794, 5.389, 17.129], [6.136, 1.157, 13.128], [8.21, 0.649, 16.029], [8.255, 2.392, 19.376]]}, "run_times": ["melt and quench of 2 cells with the learned potential PET-MAD, 64 runs (161 atoms): 2,335 to 5,266 s each on 4 vCPUs (AMD EPYC, Intel Xeon).", "r²SCAN relaxation, 128 runs (161 atoms): 110 to 1,275 s each on 16 vCPUs (AMD EPYC, Intel Xeon).", "HSE06 single point, 4 runs (161 atoms): 382 to 676 s each on 16 vCPUs (AMD EPYC)."]}